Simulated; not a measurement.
{"formula": "Ba2PaIrS6", "space_group": "Fm-3m", "property": "relaxed structure and formation energy", "method": {"name": "r²SCAN", "program": "dft", "known_error": "On compounds of Pa to Cm in our tests, with or without rVV10, it missed over 50 measured formation enthalpies by 0.07 to 0.08 eV per atom and 147 volumes by 2.2% on average. Its competing phases and elements may have used any of our builds. Put on one zero, their energies agreed within 0.13 meV per atom in nine of ten, but about one magnetic run in fifty ended in another state."}, "notes": ["A learned potential took the relaxation's first steps, and DFT finished it. No distortion of lower symmetry was looked for, except any that an order of spins or orbitals brings, so the crystal may be unstable against one.", "The values with spin–orbit coupling rest on a further run, with no atom moved. All the others leave it out. With Pa to Cm we haven't tested the coupling's effect on the formation energy against measurement, and it can differ much between functionals and between programs.", "The hull is built from a list of measured and predicted phases of these elements, in the same method. Most of those were relaxed by a learned potential and then loosely by DFT, which in a few left the potential's cell as it was.", "In our tests the cohesive energies of 22 transition metals missed by 0.4 eV per atom on average, and a compound carries its elements' errors in proportion.", "In our tests the cohesive energies of Th to Cm missed by up to 1 eV per atom.", "Our list of phases has no other structure of this formula, so none was compared.", "Few compounds of Pa have been made, so a missing competing phase is likelier than usual.", "Protactinium has no stable isotope, so this crystal is radioactive.", "The gap in r²SCAN is typically 20 to 30% too narrow, by our tests.", "With spin–orbit coupling a gap in r²SCAN is usually too narrow, so it needn't be nearer the real one than the gap without."], "values": {"formation_energy_eV_per_atom": -1.754, "energy_above_hull_meV_per_atom": 52, "cohesive_energy_eV_per_atom": 5.28, "band_gap_eV": 1.37, "gap_is_direct": false, "least_direct_gap_eV": 1.47, "density_g_per_cm3": 6.13, "volume_Å3_per_atom": 24.13, "magnetic_order": "none", "formation_energy_with_spin_orbit_eV_per_atom": -1.764, "band_gap_with_spin_orbit_eV": 1.22, "least_direct_gap_with_spin_orbit_eV": 1.22, "dimensions_of_bonding": 3, "is_polar": false, "nearest_neighbours_Å": {"Ir–S": 2.36, "Pa–S": 2.58, "Ba–S": 3.5}, "neighbours": {"Ba": "12 S at 3.50 Å [BaS₁₂ cuboctahedron]", "Pa": "6 S at 2.58 Å [PaS₆ octahedron]", "Ir": "6 S at 2.36 Å [IrS₆ octahedron]", "S": "1 Ir at 2.36 Å, 1 Pa at 2.58 Å and 4 Ba at 3.50 Å"}, "lowest_mixture_of_other_formulas": [{"formula": "Ba5Pa3S12", "space_group": "P-62m", "share_of_atoms": 0.667, "formation_energy_eV_per_atom": -2.247, "structure_is_by_analogy": true}, {"formula": "BaIr4S8", "space_group": "C2/m", "share_of_atoms": 0.309, "formation_energy_eV_per_atom": -0.845, "structure_is_from": "Alexandria"}, {"formula": "BaS", "space_group": "Fm-3m", "share_of_atoms": 0.019, "formation_energy_eV_per_atom": -2.428, "structure_is_from": "the Materials Project"}, {"formula": "Ir", "share_of_atoms": 0.005}], "energy_above_that_mixture_meV_per_atom": 52}, "structure": {"cell": {"a": 9.883}, "sites": [["Ba", "8c", 0.25, 0.25, 0.25], ["Pa", "4a", 0, 0, 0], ["Ir", "4b", 0.5, 0.5, 0.5], ["S", "24e", 0.2611, 0, 0]], "relaxed_in": "r²SCAN", "before_relaxation": {"source": "a calculated one from the Alexandria database", "space_group": "Fm-3m", "cell": {"a": 9.922}, "sites": [["Ba", "8c", 0.25, 0.25, 0.25], ["Pa", "4a", 0, 0, 0], ["Ir", "4b", 0.5, 0.5, 0.5], ["S", "24e", 0.2609, 0, 0]]}}, "notes_on_the_results": {"notes": ["Through its 12 S, Ba shares faces with 6 Ba, 4 Pa and 4 Ir, and corners with 12 Ba. Through its 6 S, Pa shares faces with 8 Ba, and corners with 6 Ir. Through its 6 S, Ir shares faces with 8 Ba, and corners with 6 Pa.", "The formation energy is relative to bcc Ba, tetragonal Pa, fcc Ir and orthorhombic S₈.", "No moments survive from a start with parallel spins.", "The band gap is indirect, from X to a point near k = (0.33, 0, 0). The least direct gap lies at W. Here k is in the reciprocal axes of the conventional cell."]}, "run_times": {"relaxation_and_ground_state": ["The learned potential PET-MAD, first guess at the structure, which DFT may not use (10 atoms): 13 s on 4 vCPUs (Intel Xeon).", "r²SCAN single point, 3 runs (10 atoms): from 8 s (3×3×3 k-mesh) to 13 s (6×6×6 k-mesh) on 4 vCPUs (Intel Xeon), summing to 30 s.", "r²SCAN relaxation (10 atoms, 4×4×4 k-mesh, 5 steps): 17 s on 4 vCPUs (Intel Xeon).", "r²SCAN single point with band energies, 2 runs (10 atoms, 4×4×4 k-mesh): 16 s (bands at 19 k-points) and 17 s (bands at 21 k-points) on 4 vCPUs (Intel Xeon).", "r²SCAN+SOC single point with band energies (10 atoms, 3×3×3 k-mesh, bands at 9 k-points): 19 s on 4 vCPUs (Intel Xeon).", "r²SCAN+SOC single point with band energies (10 atoms, 3×3×3 k-mesh, with a search for the band edges over many further k-points): 5 s on 16 vCPUs (Intel Xeon).", "Together these used 8.8 vCPU-minutes."]}}